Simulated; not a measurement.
{"formula": "LaY2InN", "space_group": "P4/mmm", "property": "relaxed structure and formation energy", "method": {"name": "r²SCAN", "program": "dft", "known_error": "On compounds other than oxides and halides in our tests, it missed measured formation enthalpies by 0.06 eV per atom and volumes by 1.6% on average. Its competing phases and elements may have used any of our builds. Put on one zero, their energies agreed within 0.13 meV per atom in nine of ten, but about one magnetic run in fifty ended in another state."}, "notes": ["A learned potential took the relaxation's first steps, and DFT finished it. No distortion of lower symmetry was looked for, except any that an order of spins or orbitals brings, so the crystal may be unstable against one.", "The hull is built from a list of measured and predicted phases of these elements, in the same method. Most of those were relaxed by a learned potential and then loosely by DFT, which in a few left the potential's cell as it was.", "In our tests the cohesive energies of 22 transition metals missed by 0.4 eV per atom on average, and a compound carries its elements' errors in proportion.", "The states at the Fermi level are averaged over about 0.1 eV.", "Our list of phases has no other structure of this formula, so none was compared."], "values": {"formation_energy_eV_per_atom": -1.086, "energy_above_hull_meV_per_atom": 46, "cohesive_energy_eV_per_atom": 4.96, "band_gap_eV": 0.0, "states_at_fermi_level_per_eV_per_atom": 0.41, "unenhanced_sommerfeld_coefficient_mJ_per_K2_per_mol_of_atoms": 0.97, "density_g_per_cm3": 6.16, "volume_Å3_per_atom": 24.0, "magnetic_order": "none", "dimensions_of_bonding": 3, "is_polar": false, "nearest_neighbours_Å": {"Y–N": 2.43, "La–N": 2.54, "La–In": 3.44}, "neighbours": {"La": "2 N at 2.54 Å (180° apart), 4 In at 3.44 Å and 8 Y at 3.51 Å", "Y": "2 N at 2.43 Å (180° apart), 4 Y at 3.44 Å, 4 La at 3.51 Å and 4 In at 3.51 Å", "In": "4 La at 3.44 Å and 8 Y at 3.51 Å [cuboctahedron]", "N": "4 Y at 2.43 Å and 2 La at 2.54 Å [NY₄La₂ octahedron]"}, "lowest_mixture_of_other_formulas": [{"formula": "Y3InN", "space_group": "Pm-3m", "share_of_atoms": 0.667, "formation_energy_eV_per_atom": -1.178, "structure_is_by_analogy": true}, {"formula": "La3InN", "space_group": "Pm-3m", "share_of_atoms": 0.333, "formation_energy_eV_per_atom": -1.038, "structure_is_from": "the Materials Project"}], "energy_above_that_mixture_meV_per_atom": 46}, "structure": {"cell": {"a": 4.865, "c": 5.072}, "sites": [["La", "1a", 0, 0, 0], ["Y", "2e", 0, 0.5, 0.5], ["In", "1c", 0.5, 0.5, 0], ["N", "1b", 0, 0, 0.5]], "relaxed_in": "r²SCAN", "before_relaxation": {"source": "a calculated one from the Alexandria database", "space_group": "P4/mmm", "cell": {"a": 4.886, "c": 5.073}, "sites": [["La", "1a", 0, 0, 0], ["Y", "2e", 0, 0.5, 0.5], ["In", "1c", 0.5, 0.5, 0], ["N", "1b", 0, 0, 0.5]]}}, "notes_on_the_results": {"notes": ["The formation energy is relative to double hcp La, hcp Y (ferromagnetic in r²SCAN, unlike the real metal; the moments lower that metal by about 40 meV per Y atom), tetragonal In and N₂ molecules.", "No lower state came from starting with parallel or opposed spins."]}, "run_times": {"relaxation_and_ground_state": ["The learned potential PET-MAD, first guess at the structure, which DFT may not use (5 atoms): 13 s on 4 vCPUs (AMD EPYC).", "r²SCAN single point, 12 runs: from 5 s (5 atoms, 250 k-points, light settings) to 16 s (10 atoms, 128 k-points, spin-polarised, light settings) on 4 vCPUs (AMD EPYC), summing to 1.9 min.", "r²SCAN relaxation (5 atoms, 320 k-points, 4 steps): 12 s on 4 vCPUs (AMD EPYC).", "r²SCAN single point with band energies (5 atoms, 360 k-points, bands at 186 k-points): 11 s on 4 vCPUs (AMD EPYC).", "Together these used 10 vCPU-minutes."]}}